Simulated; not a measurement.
{"formula": "AgNO3", "space_group": "R3c", "property": "surface energy and band edges", "of": {"face": "(1 0 -1 10)", "terminations": ["0.5 Ag (out of AgO), with O at 0.76 Å beneath it as cut", "Ag0.5O (out of AgO), with O at 0.24 Å beneath it as cut"]}, "method": {"name": "r²SCAN on a slab", "program": "dft"}, "notes": ["The cut shares one plane's atoms unevenly between the two sides, and a face that ends in a whole plane can have very different values.", "The cut breaks 12.2 Ag–O (2.41 to 2.55 Å) bonds per nm², for the two new faces together.", "The slab's two sides differ, so its energy and stress are their means, and any pair of numbers is in the order of the terminations.", "The slab is bare and stoichiometric. A learned potential (PET-OMat) chose its cut.", "The remaining notes are on the crystal's structure and ground state.", "r²SCAN puts Cu's and Ag's filled d levels too high, so such a compound's gap is typically 0.8 to 1.5 eV too narrow, and can close."], "caution": "Some of these results are doubtful; see the notes after them.", "structure": {"cell": {"a": 5.155, "c": 16.388}, "sites": [["Ag", "6a", 0, 0, 0], ["N", "6a", 0, 0, 0.2246], ["O", "18b", 0.1263, 0.3981, 0.3907]], "relaxed_in": "r²SCAN", "starting_structure": "a calculated one from the Materials Project", "slab": {"atoms": 110, "thickness_A": 16.9, "surface_cell": {"a": 5.16, "b": 15.85, "gamma": 90.0}}}, "values": {"mean_surface_energy_J_per_m2": null, "ionisation_energy_eV": null, "electron_affinity_eV": null}, "ground_state": {"method": "r²SCAN", "program": "dft", "energy_above_hull_meV_per_atom": 0, "magnetic_order": "none"}, "notes_on_the_results": {"notes": ["As cut, the slab has an electric field inside, from a polar cut or from charge that passes between its sides, and it wasn't relaxed. Another termination of this face needn't have one. Such a field tilts a slab's levels, and makes its energy depend on its thickness. So its figures are unreliable, and none is given as a value."], "on_the_method": {"known_error": "None applies, since it gives no value."}}, "run_times": {"this_property": ["The learned potential PET-OMat, first guess at the structure, which DFT may not use (10 atoms): 11 s on 4 vCPUs (Intel Xeon).", "The learned potential PET-OMat, screening and relaxations of candidate slabs, 6 runs (at most 128 atoms): from 95 s (1 face) to 11 min (13 faces) on 16 vCPUs, summing to 26 min.", "r²SCAN single point, 19 runs: from 14 s (50 atoms, 4 k-points, cell with vacuum) to 18 min (180 atoms, 30 k-points, cell with vacuum) on 16 vCPUs (AMD EPYC), summing to 56 min.", "r²SCAN single point, 7 runs: from 10 s (10 atoms, 96 k-points) to 32 s (20 atoms, 72 k-points) on 4 vCPUs (AMD EPYC), summing to 1.9 min.", "r²SCAN relaxation in a fixed cell, 2 runs (6 k-points, cell with vacuum): 54 s (50 atoms, 9 steps) and 77 s (70 atoms, 11 steps) on 16 vCPUs (AMD EPYC).", "r²SCAN single point with band energies (70 atoms, 12 k-points, bands at 20 k-points, cell with vacuum): 82 s on 16 vCPUs (AMD EPYC).", "r²SCAN single point with band energies, 2 runs (10 atoms, bands at 1 k-point): 6 s (108 k-points) and 6 s (4×4×4 k-mesh) on 4 vCPUs (AMD EPYC).", "HSE06 single point with band energies (10 atoms, 108 k-points, bands at 1 k-point): 25 s on 16 vCPUs (AMD EPYC).", "HSE06 single point (50 atoms, 4 k-points, cell with vacuum): 17 min on 16 vCPUs (AMD EPYC).", "Together these used 28 vCPU-hours.", "These runs were for 8 cuts of its faces together."]}}